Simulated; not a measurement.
{"formula": "SiS", "space_group": "Cmc2_1", "property": "quasiparticle band gap", "method": {"name": "G₀W₀ from r²SCAN, without phonons or spin–orbit coupling", "program": "dft", "known_error": "In our tests on 44 semiconductors without heavy atoms, none an oxide, G₀W₀ from r²SCAN missed the measured band gap by 0.15 eV on average, and was more often too wide."}, "notes": ["Those differ slightly, which adds to the error of any difference between the runs, and can by itself fail a check.", "The DFT code gives the quasiparticle levels, and our own scripts extrapolate them in plane waves and k-points and interpolate them onto a denser mesh of k-points.", "Coordinates of k are in the reciprocal axes of the conventional cell."], "structure": {"cell": {"a": 3.315, "b": 13.579, "c": 3.934}, "sites": [["Si", "4a", 0, 0.0483, 0], ["S", "4a", 0, 0.3506, 0.4758]], "relaxed_in": "r²SCAN+rVV10", "starting_structure": "a calculated one from the Alexandria database"}, "values": {"band_gap_eV": 1.17, "gap_type": "indirect", "valence_top_at": "zone-boundary point k = (0, 1, 0)", "conduction_bottom_at": "Γ", "least_direct_gap_eV": 1.26, "least_direct_gap_at": "zone-boundary point k = (0, 1, 0)", "numerical_error_eV": 0.06, "quasiparticle_weight_at_valence_top": 0.75, "quasiparticle_weight_at_conduction_bottom": 0.76, "gap_between_the_same_states_in_r²SCAN_eV": 0.36, "gap_between_the_same_states_with_bare_exchange_eV": 5.4}, "ground_state": {"method": "r²SCAN+rVV10", "program": "dft", "energy_above_hull_meV_per_atom": 76, "band_gap_eV": 0.32, "magnetic_order": "none"}, "notes_on_the_results": {"notes": ["G₀W₀ starts from r²SCAN without rVV10, whose gap on this structure is 0.36 eV.", "On 200 k-points, with the screening and the empty bands cut off at 100 eV, G₀W₀'s gap is an unconverged 0.98 eV. Extrapolating the mesh, from 100 and 200 points, changes that by +0.02 eV. Extrapolating the basis, by runs with harder PAW files and cutoffs of up to 400 eV on a coarser mesh, and by a remainder that is fitted to higher cutoffs in small cells, changes it by +0.17 eV. The numerical error is about ±0.06 eV, mostly from the basis."]}, "run_times": {"this_property": ["G₀W₀@r²SCAN quasiparticle energies with their ground state, 3 runs (4 atoms, 211 bands, 100 eV screening cutoff): from 4 s (6 k-points) to 39 s (200 k-points) on 4 vCPUs (AMD EPYC), summing to 59 s.", "G₀W₀@r²SCAN quasiparticle energies with their ground state, 3 runs (4 atoms, 6 k-points): from 19 s (436 bands, 165 eV screening cutoff) to 6.2 min (1,619 bands, 400 eV screening cutoff) on 4 vCPUs (AMD EPYC), summing to 7.8 min.", "r²SCAN+rVV10 single point with band energies (4 atoms, 280 k-points, bands at 36 k-points): 4 s on 4 vCPUs (Intel Xeon 6975P-C).", "Together these used 35 vCPU-minutes."]}}